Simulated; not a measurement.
{"formula": "MgPt6Sb", "space_group": "Fm-3m", "property": "Bader charges", "method": {"name": "r²SCAN, with Bader's analysis of the density", "program": "our DFT code", "known_error": "In our tests on over 100 crystals, our DFT code's and VASP's mean charges of an element differed by 0.01 e in the median, and by about 0.3 e at most, in perchlorates, where our DFT code's match a calculation with all the electrons."}, "notes": ["A Bader charge is not an oxidation state: in a salt it's usually smaller, and in an alloy it also counts how the atoms share the space.", "Our own script averages the atoms' charges, and gives any maximum of the density on a bond between two like atoms of a non-metal or metalloid to those atoms.", "Electrons between the atoms, as in an electride, count as an atom's unless the density has a maximum there.", "The values leave out spin–orbit coupling."], "caution": "The crystal's structure or ground state is in some doubt; see the notes after the results.", "values": {"mean_charges_e": {"Mg": 1.66, "Pt": -0.47, "Sb": 1.18}, "mean_basin_volumes_Å3": {"Mg": 5.1, "Pt": 17.9, "Sb": 14.2}}, "structure": {"cell": {"a": 7.973}, "sites": [["Mg", "4a", 0, 0, 0], ["Pt", "24d", 0, 0.25, 0.25], ["Sb", "4b", 0.5, 0.5, 0.5]], "relaxed_in": "r²SCAN", "starting_structure": "a calculated one, made by putting other elements into a structure from the Materials Project or the Crystallography Open Database and relaxing it with the learned potential PET-OMat"}, "ground_state": {"method": "r²SCAN", "program": "our DFT code", "energy_above_hull_meV_per_atom": 42, "magnetic_order": "none"}, "notes_on_the_results": {"notes": ["The remaining notes are on the crystal's structure and ground state.", "Another structure of this formula, one from Alexandria in space group P4/mmm, lies 14 meV per atom below the crystal."]}, "run_times": {"this_property": ["Our DFT code, r²SCAN single point with Bader charges (8 atoms, 9×9×9 k-mesh): 11 s on 4 vCPUs (AMD EPYC)."]}}